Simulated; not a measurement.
{"formula": "NbRuAs", "space_group": "F-43m", "property": "spin–orbit splittings at the band edges", "method": {"name": "r²SCAN with spin–orbit coupling", "program": "dft", "known_error": "In our tests on 11 semiconductors with no atom heavier than tellurium, r²SCAN's split-off energies were typically 5% under the measured ones (in Carrier and Wei, arXiv:cond-mat/0403409), while its gaps are usually too narrow, and its spin splittings have had only one test against measurement (Sakano et al., arXiv:1205.3005)."}, "notes": ["The bands, and so the gap, were made self-consistent with spin–orbit coupling, with no atom moved."], "structure": {"cell": {"a": 5.935}, "sites": [["Nb", "4a", 0, 0, 0], ["Ru", "4c", 0.25, 0.25, 0.25], ["As", "4b", 0.5, 0.5, 0.5]], "relaxed_in": "r²SCAN", "starting_structure": "a calculated one from the Alexandria database"}, "values": {"r²SCAN_gap_without_the_coupling_eV": 0.57, "r²SCAN_gap_with_the_coupling_eV": 0.56, "valence_top_at": "L", "conduction_bottom_at": "X", "valence_spin_splitting_meV": 0, "valence_spin_splitting_coefficient_α_eV_Å": "under 0.05", "conduction_spin_splitting_meV": 0, "conduction_spin_splitting_coefficient_α_eV_Å": "under 0.05"}, "ground_state": {"method": "r²SCAN", "program": "dft", "energy_above_hull_meV_per_atom": 0, "magnetic_order": "none"}, "notes_on_the_results": {"notes": ["Without the coupling, neither edge is a threefold level that lies clear of the other bands, so no split-off energy is given.", "Spins at the valence edge: the band's two branches lie within 1 meV of each other. Near L they have no splitting that is linear in k, or one with a coefficient under 0.05 eV Å. The fit gives about 0.039, which is too small to be resolved here.", "Spins at the conduction edge: the band's two branches lie within 1 meV of each other. Near X they have no splitting that is linear in k, or one with a coefficient under 0.05 eV Å.", "The remaining notes are on the crystal's structure and ground state.", "At its size, the gap in r²SCAN is typically 20 to 40% too narrow, by our tests, and can be under half the real one."]}, "run_times": {"this_property": ["r²SCAN+SOC single point with band energies (3 atoms, 7×7×7 k-mesh, with a search for the band edges over many further k-points): 9 s on 4 vCPUs (AMD EPYC)."]}}